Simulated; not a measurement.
{"formula": "K6CuSi2O8", "space_group": "P-1", "property": "vacancy", "of": {"defect": "K vacancy", "site": ["K", "2i", 0.3462, 0.6701, 0.3347], "charge": 0}, "method": {"name": "r²SCAN supercell, relaxed in a fixed cell", "program": "dft", "known_error": "In 25 pure metals the vacancy's energy was 0.3 eV from the measured one on average and up to 1.1 eV off, and five vacancies other than O's in compounds with a gap were 0.2 to 1.1 eV too low; no alloy or metallic compound was checked, and of magnetic compounds only two oxides, whose O vacancies were 0.3 and 0.9 eV too high."}, "notes": ["It is in an antiferromagnetic supercell of 68 atoms that repeats every 10.1 Å.", "In the compound the chemical potential of K is at most its element's, and wherever it is lower, the vacancy costs less by as much.", "Only the neutral defect was calculated, though in a crystal with a gap a charged one may cost less.", "An element's sites are numbered in the order in which the structure lists them.", "The remaining notes are on the crystal's structure and ground state.", "r²SCAN can choose the wrong magnetic order, or give one to a crystal that really has none."], "caution": "Some of these results are doubtful; see the notes after them.", "values": {"formation_energy_with_its_atom_put_in_its_element_eV": 2.91, "the_same_with_no_atom_moved_eV": 3.62, "element_as": "bcc K (space group Im-3m)", "change_of_net_moment_muB": 1.0}, "structure": {"cell": {"a": 6.17, "b": 6.675, "c": 7.499, "alpha": 83.28, "beta": 87.48, "gamma": 69.87}, "sites": [["K", "2i", 0.1996, 0.1953, 0.5255], ["K", "2i", 0.2738, 0.3137, 0.0597], ["K", "2i", 0.3462, 0.6701, 0.3347], ["Cu", "1a", 0, 0, 0], ["Si", "2i", 0.2186, 0.7399, 0.7685], ["O", "2i", 0.0191, 0.0423, 0.2526], ["O", "2i", 0.1677, 0.5318, 0.7144], ["O", "2i", 0.254, 0.7291, 0.9895], ["O", "2i", 0.4363, 0.7754, 0.6579]], "relaxed_in": "r²SCAN", "starting_structure": "a calculated one from the Materials Project"}, "ground_state": {"method": "r²SCAN", "program": "dft", "energy_above_hull_meV_per_atom": 0, "magnetic_order": "antiferromagnetic"}, "notes_on_the_results": {"notes": ["Those differ slightly, which adds to the error of any difference between the runs, and can by itself fail a check.", "Of the sites that DFT relaxed, the cheapest is K3.", "Relaxing moves the nearest atoms: 5 O by 0.01 to 0.12 Å outwards.", "The crystal's gap in r²SCAN is 1.69 eV, and the vacancy leaves 1.0 empty states in it, about 0.5 eV above the valence band, and 1.0 empty states about 0.2 eV above the valence band. Further empty levels lie down to about 0.2 eV under the conduction band.", "Many real oxides, nitrides and halides trap a hole on one or two anions beside a cation's vacancy, and a functional without exact exchange tends to spread it. So such a vacancy's empty levels may lie much deeper in the gap, and nothing here shows that it is a shallow acceptor.", "A learned potential (PET-OMat) gave DFT its first guesses, and found no other low minimum by pushing the atoms around this vacancy. From the undistorted crystal, DFT reached the same energy. Also relaxed: K2, 0.17 eV higher (its largest move is K's 0.41 Å); K1, 0.18 eV higher (its largest move is K's 1.32 Å and its shortest new contact is K–O at 2.90 Å).", "The remaining notes are on the crystal's structure and ground state.", "Without a U, the gap in r²SCAN of a compound with moments on an open d shell can be several times too narrow."]}, "run_times": {"this_property": ["The learned potential PET-OMat, relaxations of a supercell with a vacancy (67 atoms, 3 defect positions): 89 s on 16 vCPUs (Intel Xeon).", "r²SCAN relaxation in a fixed cell, 2 runs (67 atoms, 8 k-points, spin-polarised): 17 min (12 steps) and 20 min (11 steps) on 16 vCPUs.", "r²SCAN single point, 15 runs (spin-polarised): from 14 s (34 atoms, 16 k-points) to 2.4 min (67 atoms, 18 k-points) on 16 vCPUs, summing to 21 min.", "r²SCAN relaxation in a fixed cell, 7 runs (8 k-points, spin-polarised): from 60 s (67 atoms, 5 steps) to 4.7 min (67 atoms, 10 steps) on 16 vCPUs, summing to 20 min.", "Together these used 21 vCPU-hours.", "Its runs, timed or not, include those on the perfect crystal, but not any shared ones behind its element's energy."]}}